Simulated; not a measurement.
{"formula": "Ni2RhIr2", "space_group": "C2/m", "property": "magnetic ground state among collinear orders", "method": {"name": "r²SCAN", "program": "dft", "known_error": "On metals of V to Ni other than oxides and halides in our tests, it told rightly whether a magnet has a net moment or is an antiferromagnet in 82 of 96, made strong magnets' net moments 14% too large on average, and gave moments to 13 of 22 that have no magnetic order. Its competing phases and elements may have used any of our builds. Put on one zero, their energies agreed within 0.13 meV per atom in nine of ten, but about one magnetic run in fifty ended in another state."}, "notes": ["The moments are spins alone, and a site's is that within a sphere whose radius is about 0.4 of its atom's shortest bond.", "The values with spin–orbit coupling rest on a further run, with no atom moved and the spins started along c. All the others leave it out.", "Plain r²SCAN's moments in the antiferromagnetic metals that we tested were about right where the measured ones are large, but 1 to 2 μB too high where those are about 2 μB or less. Plain r²SCAN also gives moments, small or large, to many metals that have no magnetic order."], "caution": "Some of these results are doubtful; see the notes after them.", "structure": {"cell": {"a": 8.212, "b": 3.696, "c": 5.824, "beta": 134.04}, "sites": [["Ni", "4i", 0.3996, 0, 0.2017], ["Rh", "2a", 0, 0, 0], ["Ir", "4i", 0.1968, 0, 0.6004]], "relaxed_in": "r²SCAN", "starting_structure": "a calculated one from the Alexandria database"}, "values": {"magnetic_order": "antiferromagnetic", "kind_of_order_is_decided_in_this_method": false, "net_moment_μB_per_formula_unit": 0.0, "site_moments_μB": {"Ni": [0.22, -0.22], "Rh": [0.13, -0.13]}, "with_spin_orbit": {"sizes_of_spin_moments_μB": {"Ni": 0.0}}, "without_it_on_the_same_k_points": {"sizes_of_spin_moments_μB": {"Ni": 0.17}}, "list_of_orders": [{"order": "the ground state's order (spins opposed in 1/3 of the Ni–Ni pairs at 2.63 Å)", "energy_meV_per_magnetic_atom": -0.2}, {"order": "parallel spins (0.3 μB on Ni)", "energy_meV_per_magnetic_atom": 0}, {"order": "no moments", "energy_meV_per_magnetic_atom": 0.0}]}, "ground_state": {"method": "r²SCAN", "program": "dft", "energy_above_hull_meV_per_atom": 32}, "notes_on_the_results": {"notes": ["By their coarse meshes of k-points, the list's energies can be several meV off.", "The magnetic order is undecided, since the lowest states are too close to rank with confidence. One of them has a net moment of 1.0 μB per formula unit, and the values are for another. Spins are opposed in all of the Ni–Ni pairs at 2.61 Å and in none at 2.64 Å. DFT often gives a metal weak moments that the real one lacks, so this one's may not be real.", "This is the lowest state found from 13 collinear starts. The list's distances and energies, per Ni or Rh atom, are from rougher runs with fewer k-points, on the structure relaxed from parallel spins. With the two compared states relaxed and with the full k-points, this state lies 0.3 meV per Ni or Rh atom below parallel spins.", "The moments vanish in a run with spin–orbit coupling, so the magnetic order that is given may exist only without it."]}}